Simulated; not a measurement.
{"formula": "CrMn6SnN2", "space_group": "P4/mmm", "property": "electric field gradients and quadrupole couplings", "method": {"name": "r²SCAN", "program": "dft", "known_error": "In our tests on 74 crystals, none a known magnet or with a U, 83 quadrupole couplings lay typically 10% from the measured ones, but small ones can be far off, and in four salts with nearly degenerate d orbitals Fe's Mössbauer splittings were mostly 1.6 to 3 times too large."}, "notes": ["The gradients are for atoms at rest. Vzz is the tensor's principal value of largest size. A coupling is the size of eQVzz/h, for the isotope's tabulated quadrupole moment Q (Stone, IAEA, INDC(NDS)-0833, 2021). A site's number counts its element's sites in the structure's order.", "Spin–orbit coupling is left out, which can move the gradients at and beside Sn. In our tests it moved some heavy elements' by next to nothing, and Bi's in Bi₂Se₃ by over half.", "The remaining notes are on the crystal's structure and ground state.", "r²SCAN can give a metal moments that are too large, or that the real one lacks, and can choose the wrong order.", "r²SCAN's large moments on Mn made several metals' volumes over 5% too large in our tests."], "caution": "Some of these results are doubtful; see the notes after them.", "structure": {"cell": {"a": 4.074, "c": 7.934}, "sites": [["Cr", "1a", 0, 0, 0], ["Mn", "1b", 0, 0, 0.5], ["Mn", "1c", 0.5, 0.5, 0], ["Mn", "4i", 0, 0.5, 0.243], ["Sn", "1d", 0.5, 0.5, 0.5], ["N", "2g", 0, 0, 0.2498]], "relaxed_in": "r²SCAN", "starting_structure": "a calculated one, made by putting other elements into a structure from the Materials Project or the Crystallography Open Database and relaxing it with the learned potential PET-OMat"}, "values": {"sites": {"Cr": {"Vzz_1e21_V_per_m2": -5.49, "asymmetry": 0.76, "isotope": "53Cr", "quadrupole_coupling_size_MHz": 19.9, "highest_NQR_line_MHz": 10.9}, "Mn1": {"Vzz_1e21_V_per_m2": -6.46, "asymmetry": 0.34, "Vzz_axis": "along c (towards a neighbouring N)", "isotope": "55Mn", "quadrupole_coupling_size_MHz": 51.5, "highest_NQR_line_MHz": 15.1}, "Mn2": {"Vzz_1e21_V_per_m2": 1.27, "asymmetry": 0.81, "Vzz_axis": "along c", "isotope": "55Mn", "quadrupole_coupling_size_MHz": 10.1, "highest_NQR_line_MHz": 2.77}, "Mn3": {"Vzz_1e21_V_per_m2": -7.97, "asymmetry": 0.14, "Vzz_axis": "at right angles to c (towards a neighbouring N)", "isotope": "55Mn", "quadrupole_coupling_size_MHz": 63.6, "highest_NQR_line_MHz": 19.0}, "Sn": {"Vzz_1e21_V_per_m2": -5.97, "asymmetry": 0.59}, "N": {"Vzz_1e21_V_per_m2": -1.21, "asymmetry": 0.67, "isotope": "14N", "quadrupole_coupling_size_MHz": 0.597, "highest_NQR_line_MHz": 0.548}}}, "ground_state": {"method": "r²SCAN", "program": "dft", "energy_above_hull_meV_per_atom": 37, "magnetic_order": "ferrimagnetic"}, "notes_on_the_results": {"notes": ["By Löwdin's projections, Mn1's d orbitals hold 5.61 electrons, and dxy + dx²−y² − (dxz + dyz)/2 − dz² is +0.18, with z along the axis of Vzz; Mn2's d orbitals hold 5.51 electrons, and dxy + dx²−y² − (dxz + dyz)/2 − dz² is +0.02, with z along the axis of Vzz; Mn3's d orbitals hold 5.64 electrons, and dxy + dx²−y² − (dxz + dyz)/2 − dz² is +0.01, with z along the axis of Vzz. These counts move charge from anions to cations, so they compare only between sites with like neighbours, and to about 0.03 electron. A positive imbalance makes Vzz more positive, but uneven p orbitals, which aren't counted, often outweigh it.", "At Cr, Sn and N, a coarser mesh of k-points may change the gradient by up to a quarter, or by 0.04 × 10²¹ V/m² where it is small.", "The gradients are those of the magnetic state, whose order, uneven filling of the orbitals or slight distortion can give a site a gradient or an asymmetry that the structure's symmetry forbids. Where it makes a site's atoms differ, the largest is given. Vzz runs from −7.97 to −4.29 at Mn3. An NQR line leaves out the hyperfine field of that order, which would split it.", "Where the asymmetry is near 1, Vzz's sign and axis say little.", "The remaining notes are on the crystal's structure and ground state.", "In its magnetic order, a distortion strains the crystal by up to 1.4% and shifts atoms by up to 0.06 Å, which is averaged out in the structure that is given."]}, "run_times": {"this_property": ["r²SCAN single point with electric field gradients, 2 runs (10 atoms, spin-polarised): 71 s (1,452 k-points) and 1.9 min (2,940 k-points) on 16 vCPUs (AMD EPYC).", "r²SCAN single point (10 atoms, 648 k-points, spin-polarised): 50 s on 16 vCPUs (AMD EPYC).", "Together these used 62 vCPU-minutes."]}}